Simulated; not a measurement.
{"step": "SiH2CH3* → CH3* + SiH2*", "face": "NbSi₂(10-12)", "about": "Part of a network of reactions for the thermal atomic layer deposition of NbSi2 on itself. The slab was cut from the crystal at rev-vdW-DF2's lattice (a = 4.810, c = 6.607 Å), and is 7.6 Å thick, with its lowest 52% of atoms held and Si outermost. In rev-vdW-DF2 it had the lowest surface energy, by only 1 to 3%, of 24 endings of 6 low-index faces that aren't polar, each in its smallest cell, at chemical potentials midway between those of the film's equilibria with its two neighbouring solids. In rev-vdW-DF2's tests of this slab with Cl, CO and an adatom, a finer k-mesh than the energies' moved an energy of adsorption by up to 0.006 eV (0.5%), a wider cell (where the site was the same) by 0.01 eV (1.0%), and more held layers by 0.03 eV (2.5%), where the percentages are of those energies' mean size.", "method": "Plane-wave PAW DFT in our DFT code. rev-vdW-DF2 made the structures and vibrations, from starts that learned potentials proposed, and r²SCAN+rVV10, optB88-vdW and RPBE are single points on those structures. optB88-vdW is close kin to rev-vdW-DF2, so their agreement shows little, and RPBE has no dispersion, so it binds large fragments too weakly. A star marks what is adsorbed. Each fragment is alone in its cell on a clean face, where a film that grows is crowded and rough. Energies are electronic, with no zero-point energy unless they say so. The slab is Nb27Si60, with its lowest 45 atoms held, in a cell of 1.53 nm² by 25 Å, with a dipole correction. Its k-mesh is 2×2 shifted for structures and 3×3 shifted for energies, which are extrapolated from a Gaussian smearing of 0.2 eV. Each energy had a search for lower electronic states. rev-vdW-DF2's also tested for a magnet, and the other methods have spin only where it found one. Wavenumbers are with the slab held still, so by the reduced mass the stretch of a bond to one of its atoms is too low, by up to about half where that atom is much the lighter. Reactants and products are each at their lowest found, and apart, from runs that aren't among those timed here. Atoms count as bonded within 1.22 times the sum of their covalent radii plus 0.1 Å, and hollows of different stacking aren't told apart.", "search": "The learned potential PET-MAD began 18 scans and 40 guesses with the bonds half made, and refined the lowest, which it also tried at 24 other places. Another learned potential climbed from 32 copies of the lowest tops. DFT tried 3 of the lowest paths, and a lower one may exist. Moves between sites and conformers are taken to be faster than the step. One calculator jumped between all these structures, which is the likely cause of any warning on its trajectory's energy.", "known_errors": ["Against 15 barriers of small molecules on Ru, Rh, Ir and NiAl, derived from measurements (three are those of functionals that match molecular beams, one of them RPBE), the mean absolute error was 0.41 eV (46% of the mean size) in rev-vdW-DF2, 0.50 (55%) in r²SCAN+rVV10, 0.35 (39%) in optB88-vdW and 0.16 (18%) in RPBE. On average rev-vdW-DF2 put the 7 from the gas 0.56 eV (77%) too low, the 5 splittings on the surface 0.29 eV (31%) too low and the 3 recombinations 0.28 eV (22%) too high. In rev-vdW-DF2, 29 differences between them of over 0.2 eV (0.87 on average) were 58% off, and 86% had the right sign. So rev-vdW-DF2 missed our pass mark (0.2 eV and 25%, with differences under 50% off and 85% right in sign). RPBE met it. Trends between faces are barely tested. No measured case had a halogen, a precursor or a large ligand, or was on Mo or a silicide.", "A random 162 steps were searched again on PET-MAD alone, about three times as hard and from another seed. In rev-vdW-DF2 its top was over 0.1 eV lower (about 14% of a typical barrier) in 24, and that much higher in 11. Only 10 of the lower ones were converged saddles that lead to the products, and those were at most 0.5 eV lower.", "As a test of the program alone, VASP made r²SCAN+rVV10 single points on the same structures for 1099 steps of smaller fragments without spin. Its barriers differed from our DFT code's by a mean 0.004 eV (0.6% of their mean size), and by at most 0.03."], "outcome": "The top is a saddle that was converged on DFT's forces, with a negative curvature along its mode. DFT relaxations from its two sides gave the structures before and after it. Those could stop at 0.05 eV/Å, so either may be a shelf and no true minimum.", "top_above_the_reactants_eV": {"r²SCAN+rVV10": 1.2, "RPBE": 1.19}, "reaction_energy_eV": {"rev-vdW-DF2": -0.1, "r²SCAN+rVV10": -0.15, "optB88-vdW": -0.09, "RPBE": -0.05, "range": "0.10 eV, of values near zero (0.06 eV without RPBE)", "signs": "agree"}, "rates": {"about": "By transition-state theory, at kT/h over the highest in free energy of the top and the two sides, with no tunnelling, diffusion or count of equivalent paths. Where two fragments meet, a constant is per site, and is to be multiplied by both coverages. The adsorbate's atoms vibrate harmonically on a rigid slab, with imaginary modes and those under 50 cm⁻¹ raised to that, which understates the entropy of what is loosely bound.", "°C": [200, 300, 400], "forward": {"rev-vdW-DF2_zero_point_change_to_the_top_eV": -0.02, "rev-vdW-DF2_prefactor_over_the_top_at_300_°C_per_s": "5.0e+12", "log10_rate_constant_per_s": {"rev-vdW-DF2": [0.8, 2.9, 4.4], "r²SCAN+rVV10": [0.1, 2.3, 3.9], "optB88-vdW": [0.8, 2.9, 4.4], "RPBE": [0.2, 2.4, 4.0], "range": [0.7, 0.6, 0.5], "range_without_RPBE": [0.7, 0.6, 0.5]}}, "backward": {"rev-vdW-DF2_zero_point_change_to_the_top_eV": 0.0, "rev-vdW-DF2_prefactor_over_the_top_at_300_°C_per_s": "1.1e+13", "log10_rate_constant_per_s": {"rev-vdW-DF2": [-0.1, 2.2, 3.9], "r²SCAN+rVV10": [-1.3, 1.2, 3.0], "optB88-vdW": [-0.1, 2.3, 3.9], "RPBE": [-0.3, 2.1, 3.7], "range": [1.2, 1.1, 0.9], "range_without_RPBE": [1.2, 1.1, 0.9]}}}, "in_rev-vdW-DF2": {"apart": {"SiH2CH3*": "Si to 2 Nb and 2 Si; H to 1 Nb (×2)", "CH3*": "C to 1 Nb and 1 Si; H to 1 Nb", "SiH2*": "Si to 2 Nb and 2 Si; H to 1 Nb"}, "along_the_path": {"before": {"eV_against_the_top_on_the_structures_mesh": -0.72, "parting_C1–Si5_Å": 1.9, "bonded": "Si to 2 Nb and 1 Si; H to 1 Nb"}, "top": {"eV_against_the_top_on_the_structures_mesh": 0.0, "parting_C1–Si5_Å": 2.21, "bonded": "C to 1 Si; Si to 2 Nb and 2 Si; H to 1 Nb"}, "after": {"eV_against_the_top_on_the_structures_mesh": -0.87, "parting_C1–Si5_Å": 3.33, "bonded": "C to 1 Si; Si to 2 Nb and 3 Si; H to 1 Nb"}}, "at_the_top": {"bonds_to_the_slab_Å": {"C1–Si(s)": [2.23], "Si5–Nb(s)": [2.57, 2.74], "Si5–Si(s)": [2.61, 2.77], "H7–Nb(s)": [1.94]}, "own_bonds_Å": {"C1–H2": 1.1, "C1–H3": 1.1, "C1–H4": 1.1, "C1–Si5": 2.21, "Si5–H6": 1.5, "Si5–H7": 1.67}, "bader_charge_e": -0.47, "bader_charges_e": {"C1": -0.67, "H2": 0.04, "H3": 0.06, "H4": 0.04, "Si5": 1.23, "H6": -0.61, "H7": -0.57}, "work_function_eV": {"clean": 4.98, "with_it": 4.66}, "d_band_centre_of_the_bonded_atoms_when_clean_eV": 0.6, "largest_move_of_a_slab_atom_Å": 0.11, "wavenumbers_cm-1": "289i 104 149 173 203 274 331 559 588 601 697 776 1183 1273 1355 1360 1387 2111 2913 2972 3026", "structure_Å": "C1 0.00 0.00 1.71; H2 -0.80 0.66 2.10; H3 0.90 0.64 1.71; H4 0.21 -0.83 2.41; Si5 -1.42 -1.26 0.59; H6 -2.12 -1.46 1.90; H7 -0.51 -2.65 0.74; Si(s) 0.70 -0.12 -0.40; Nb(s) -3.15 -1.47 -1.53; Nb(s) -0.16 -2.65 -1.17; Si(s) -2.32 1.04 -0.67"}}, "run_times": ["a search for a fragment's poses with the learned potential PET-MAD (94 atoms): 184 s on 16 vCPUs (AMD EPYC).", "a search for a step's saddles with the learned potential PET-MAD (94 atoms): 826 s on 16 vCPUs (AMD EPYC).", "rev-vdW-DF2 search for a saddle and its ends in our DFT code, with the learned potential PET-MAD choosing the steps, 2 runs (94 atoms): 660 to 2,608 s each on 16 vCPUs (AMD EPYC).", "rev-vdW-DF2 relaxation of a slab in our DFT code (87 atoms): 33 s on 16 vCPUs (AMD EPYC).", "rev-vdW-DF2 single point on a slab in our DFT code, with a search for lower electronic states, 3 runs (87 to 94 atoms): 16 to 814 s each on 16 vCPUs (AMD EPYC, Intel Xeon).", "r²SCAN+rVV10 single point on a slab in our DFT code, with a search for lower electronic states, 2 runs (87 to 94 atoms): 89 to 147 s each on 16 vCPUs (AMD EPYC).", "optB88-vdW single point on a slab in our DFT code, with a search for lower electronic states, 2 runs (87 to 94 atoms): 48 to 53 s each on 16 vCPUs (AMD EPYC).", "RPBE single point on a slab in our DFT code, with a search for lower electronic states, 2 runs (87 to 94 atoms): 24 to 46 s each on 16 vCPUs (AMD EPYC).", "searches for saddles and their ends with a learned potential, and not DFT (94 atoms): 7 s on one shared H100.", "rev-vdW-DF2 force constants of an adsorbate by finite differences in our DFT code, 2 runs (94 atoms): 640 to 1,460 s each on 16 vCPUs (Intel Xeon)."]}